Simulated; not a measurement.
{"formula": "YSbI6", "space_group": "C2", "property": "refractive index and optical absorption", "method": {"name": "r²SCAN+rVV10 by independent particles, moved to HSE06's gap, without excitons, local fields, phonons or spin–orbit coupling", "program": "dft", "known_error": "In our tests on 54 crystals with direct gaps over 1.2 eV, it missed the refractive index measured below the gap by 3% on average, while Abbe numbers were about a quarter too high, and absorption near the edge was often only half the measured."}, "notes": ["Local fields would lower the index and the absorption most for light polarised perpendicular to its layers. In our tests on four layered semiconductors, that index less the one within the layers was 0.2 to 0.6 too high, so a large birefringence may be half the real one, and a small one many times too small or of the wrong sign. If p, d or f levels of Sb and I form a band edge, spin–orbit coupling mixes them, which can shrink the spread between polarisations.", "The onsets share the error of HSE06's gap. In our tests on 31 oxides and halides of Zn, Cd, Ga, In, Ge, Sn or Sb, HSE06's gap was nearly always narrower than the measured one, by 0.55 eV on average.", "Coordinates of k are in the reciprocal axes of the conventional cell.", "The remaining notes are on the crystal's structure and ground state.", "The gap of a halide in r²SCAN+rVV10 is typically 25 to 35% too narrow, by our tests.", "With spin–orbit coupling a gap in r²SCAN+rVV10 is usually too narrow, so it needn't be nearer the real one than the gap without."], "caution": "Some of these results are doubtful; see the notes after them.", "values": {"refractive_index_at_long_wavelengths": 2.4, "electronic_permittivity": 5.78, "refractive_index_at_589_nm": 2.64, "refractive_index_at_589_nm_by_polarisation": {"perpendicular to the ab plane": 2.57, "along b": 2.67, "along a": 2.67}, "birefringence_at_long_wavelengths": 0.064, "birefringence_at_589_nm": 0.104, "abbe_number": 6.9, "onset_of_direct_absorption_at_1_per_μm_eV": 3.12, "onset_above_band_gap_eV": 0.1, "onset_of_direct_absorption_at_10_per_μm_eV": 3.23, "direct_absorption_at_589_nm_per_μm": 0, "efficiency_of_an_ideal_solar_cell_0.5_μm_thick_by_direct_absorption_percent": 3.1}, "structure": {"cell": {"a": 7.488, "b": 12.961, "c": 7.375, "beta": 109.59}, "sites": [["Y", "2a", 0, 0, 0], ["Sb", "2a", 0, 0.3333, 0], ["I", "4c", 0.2416, 0.1663, 0.2548], ["I", "4c", 0.2477, 0.3364, 0.7498], ["I", "4c", 0.248, 0.9967, 0.7494]], "relaxed_in": "r²SCAN+rVV10", "starting_structure": "a calculated one from the Open Quantum Materials Database"}, "ground_state": {"method": "r²SCAN+rVV10", "program": "dft", "energy_above_hull_meV_per_atom": 3, "magnetic_order": "none"}, "notes_on_the_results": {"notes": ["Every transition is moved up by 0.42 eV, which makes the least direct gap 3.12 eV, as in HSE06. The band gap in HSE06 is 3.01 eV, and without phonons nothing is absorbed between the two.", "The transition across r²SCAN+rVV10's least direct gap, at a point near k = (0.24, 0, 0.3), is allowed: its Kane energy 2|p|²/m is 1.89 eV, as a mean over polarisations.", "Some polarisation reaches 1 per μm at 3.12 eV, and at 3.21 eV all of them do, a spread of 0.09 eV. The first polarisation lies perpendicular to the bc plane and the last along c, 88° apart.", "Up to 10 eV, the mean ε₂, smoothed by 0.1 eV, has peaks of 11 at 3.5 eV, 9.6 at 4.6 eV and 4.7 at 9.0 eV.", "Sunlight (AM1.5G) offers 1.8 mA/cm² above the band gap of 3.01 eV, of which a film 500 nm thick on a mirror, with no reflection at its front, absorbs 1.3 by direct transitions. With only the radiative loss of a perfect absorber with that gap, a film's efficiency would be 3.1%.", "Spin–orbit coupling, which is left out, narrows the least direct gap by 0.32 eV, and may move the onsets by as much. A solar cell's efficiency could be far from this one."]}, "run_times": {"this_property": ["HSE06 single point with band energies (8 atoms, 3×3×3 k-mesh, bands at 9 k-points): 38 s on 16 vCPUs (Intel Xeon).", "r²SCAN+rVV10 single point with independent-particle optics (8 atoms, 60 k-points, 30-point k-mesh for the optics, 126 bands, k·p interpolation between the k-points): 1.7 min on 4 vCPUs (Intel Xeon).", "r²SCAN+rVV10 single point with independent-particle optics (8 atoms, 60 k-points, 1 k-point for the optics, 27 empty bands): 61 s on 4 vCPUs (Intel Xeon).", "Together these used 21 vCPU-minutes."]}}